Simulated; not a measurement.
{"series": "SiOCH3*, on the clean faces of conductors", "what_changes": "the face", "about": "These values are gathered from the members' own records, and the series may have further members that aren't given here. A pair of members is compared in the methods that have both. The methods disagree on it if two put it in opposite orders, each by more than any stated margin, and it's otherwise too close to tell if one is within that margin. Signs are counted likewise. A percentage is null where the mean size is within the margin. Agreement between methods doesn't show that they're right.", "quantities": [{"quantity": "the energy of CH4(g) + H2O(g) + SiH4(g) → SiOCH3* + 3.5 H2(g), in eV", "methods_and_checks": ["Plane-wave PAW DFT. rev-vdW-DF2 made the structures and vibrations, from starts that learned potentials proposed, and r²SCAN+rVV10, optB88-vdW and RPBE are single points on those structures. optB88-vdW is close kin to rev-vdW-DF2, so their agreement shows little, and RPBE has no dispersion, so it binds large fragments too weakly. A star marks what is adsorbed. Each fragment is alone in its cell on a clean face, where a film that grows is crowded and rough. Energies are electronic, with no zero-point energy unless they say so. Against 9 binding energies of H, O and small molecules on Ru, Rh and Ir, derived from measurements, the mean absolute error was 0.33 eV (29% of the mean size) in rev-vdW-DF2, 0.49 (43%) in r²SCAN+rVV10, 0.33 (29%) in optB88-vdW and 0.29 (25%) in RPBE. In rev-vdW-DF2, all of them were too strong. RPBE's error is mostly that of NH₃ and two alkanes, which it binds too weakly or not at all. In rev-vdW-DF2, 7 differences between them of over 0.2 eV (0.61 on average) were 25% off, and 100% had the right sign. So rev-vdW-DF2 missed our pass mark (0.2 eV and 25%, with differences under 50% off and 85% right in sign). Trends between faces are barely tested. No measured case had a halogen, a precursor or a large ligand, or was on Mo or a compound."], "members": [{"member": "HfSi(210)", "rev-vdW-DF2": -0.21, "r²SCAN+rVV10": 0.02, "optB88-vdW": -0.24, "RPBE": 0.78}, {"member": "NbSi₂(10-12)", "rev-vdW-DF2": -0.51, "r²SCAN+rVV10": -0.41, "optB88-vdW": -0.42, "RPBE": 0.2}, {"member": "TaSi₂(10-12)", "rev-vdW-DF2": -0.38, "r²SCAN+rVV10": -0.32, "optB88-vdW": -0.31, "RPBE": 0.41}, {"member": "ZrSi₂(021)", "rev-vdW-DF2": -0.54, "r²SCAN+rVV10": -0.5, "optB88-vdW": -0.47, "RPBE": 0.15}], "agreement": {"margin": 0.05, "all methods but RPBE": {"on_each_member's_sign": {"agree": 3, "disagree": 0, "too_close_to_tell": 1}, "on_each_pair's_order": {"agree": 5, "disagree": 0, "too_close_to_tell": 1}}, "all methods": {"on_each_member's_sign": {"agree": 0, "disagree": 4}, "on_each_pair's_order": {"agree": 5, "disagree": 0, "too_close_to_tell": 1}}, "r²SCAN+rVV10 against rev-vdW-DF2": {"on_each_member's_sign": {"agree": 3, "disagree": 0, "too_close_to_tell": 1}, "on_each_pair's_order": {"agree": 5, "disagree": 0, "too_close_to_tell": 1}, "mean_difference": 0.108, "mean_absolute_difference_as_percent_of_the_mean_size": 26.2, "mean_absolute_difference_in_changes_between_members_as_percent_of_their_mean_size": 54.5}, "optB88-vdW against rev-vdW-DF2": {"on_each_member's_sign": {"agree": 4, "disagree": 0}, "on_each_pair's_order": {"agree": 5, "disagree": 0, "too_close_to_tell": 1}, "mean_difference": 0.05, "mean_absolute_difference_as_percent_of_the_mean_size": 15.9, "mean_absolute_difference_in_changes_between_members_as_percent_of_their_mean_size": 32.1}, "RPBE against rev-vdW-DF2": {"on_each_member's_sign": {"agree": 0, "disagree": 4}, "on_each_pair's_order": {"agree": 5, "disagree": 0, "too_close_to_tell": 1}, "mean_difference": 0.795, "mean_absolute_difference_as_percent_of_the_mean_size": 193.9, "mean_absolute_difference_in_changes_between_members_as_percent_of_their_mean_size": 87.5}}}]}